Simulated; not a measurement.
{"material": "Si₀.₅Ge₀.₅/Si₀.₁₈₇₅Ge₀.₈₁₂₅ on Si₀.₅Ge₀.₅(001)", "family": "junctions of silicon, germanium and tin", "design": {"substrate": "Si0.5Ge0.5", "face": "001", "first": "Si0.5Ge0.5", "second": "Si0.1875Ge0.8125"}, "junction": "Si₀.₅Ge₀.₅/Si₀.₁₈₇₅Ge₀.₈₁₂₅ on Si₀.₅Ge₀.₅(001)", "substrate": "Si0.5Ge0.5", "face": "001", "method": "VASP. Each layer is strained to the substrate's lattice and relaxed in r²SCAN+rVV10. Its band edges are HSE06's, plus the shift that spin–orbit coupling gives the valence edge in r²SCAN. A superlattice of the two, relaxed in r²SCAN, lines them up. An alloy's conduction edge is the centre of its lowest unfolded valley. Its valence edge comes from the centre of its cell's three top levels, split again by the standard three-band formula, with its parents' calculated splitting under this strain and the cell's own strength of spin–orbit coupling.", "check_against_measurements": {"summary": "Against 19 measured junctions on (001), the barrier for holes missed by 0.10 eV on average, which passed narrowly. Most were measured by only one laboratory each, 17 have pure silicon as one side, and only three differ in tin, by up to 10%. The four barriers for electrons all join silicon to alloys with at most 35% germanium, so those in germanium-rich or tin alloys are unchecked, as are junctions of germanium with its tin alloys, the (110) face and the gaps.", "properties": {"barrier for holes": {"bar": "met", "least_change_taken_as_resolved": "0.2 eV"}, "barrier for electrons": {"bar": "missed, with only four measured junctions against the six needed, though those were 0.05 eV off on average", "least_change_taken_as_resolved": "0.2 eV"}}}, "limits": "The atoms are at rest and the interfaces abrupt. Each layer is taken as coherent and uniform, whether or not it could be grown so. This method's gaps are mostly too small, by up to about 0.3 eV in cubic III–V compounds, 0.5 in cubic II–VI ones and 0.9 in ZnO, so it can close a narrow gap that is really open. Against the centre of the top levels in cells of 256 atoms, in r²SCAN without spin–orbit coupling, an alloy's valence edge was mostly within 0.04 eV, but up to 0.12 too low in alloys of very unlike anions, whose highest, partly localised level lay up to 0.18 above it. The small cell also mixes the valleys, so the conduction edge can lie 0.3 eV above the cell's lowest level, and is then uncertain by about 0.1.", "definition": "A barrier is the step in energy that a carrier meets in passing from the first layer into the second, as the mean of the superlattice's two interfaces. For electrons it is the second layer's conduction edge less the first's, and for holes the first layer's valence edge less the second's.", "barriers_eV": {"HSE06": {"electrons": 0.173, "holes": -0.304}, "HSE06 with spin–orbit coupling": {"electrons": 0.173, "holes": -0.328}}, "alignment_as_calculated": "of type II, with electrons in the first layer and holes in the second, whose edges lie 0.64 eV apart, though its smaller barrier is near enough to zero for the method's error to change the type", "first_layer": {"material": "Si0.5Ge0.5", "cell": "one special quasirandom structure of 32 atoms", "unstrained_a_by_Vegards_law_A": 5.541, "mean_strain_in_plane_percent": 0.0, "strain_along_growth_axis_percent": -0.26, "mean_tensile_stress_in_plane_GPa": 0.2, "mean_bond_lengths_A": {"Ge–Ge": 2.439, "Si–Ge": 2.396, "Si–Si": 2.359}, "band_gap_eV": {"HSE06": 1.027, "HSE06 with spin–orbit coupling": 0.968}, "HSE06_valleys_above_conduction_edge_eV": {"Δ": [0.06, 0.06, 0.0], "X": [0.2, 0.2, 0.13], "L": [0.46, 0.46, 0.46, 0.46], "Γ": [1.49]}, "splitting_of_top_two_valence_bands_from_its_parents_under_this_strain_eV": 0.0, "small_cells_own_highest_level_above_the_valence_edge_eV": 0.003, "structure_before_relaxing": {"cell_A": [[7.836, 0.0, 0.0], [0.0, 7.836, 0.0], [0.0, 0.0, 11.082]], "symbols": ["Ge", "Si", "Ge", "Ge", "Ge", "Ge", "Si", "Ge", "Si", "Si", "Si", "Ge", "Si", "Ge", "Ge", "Ge", "Ge", "Si", "Si", "Si", "Ge", "Ge", "Ge", "Si", "Si", "Si", "Ge", "Si", "Si", "Ge", "Si", "Si"], "positions_A": [[0.0, 0.0, 0.693], [1.959, 0.0, 2.078], [1.959, 1.959, 3.463], [0.0, 1.959, 4.848], [0.0, 0.0, 6.234], [1.959, 0.0, 7.619], [1.959, 1.959, 9.004], [0.0, 1.959, 10.389], [0.0, 3.918, 0.693], [1.959, 3.918, 2.078], [1.959, 5.877, 3.463], [0.0, 5.877, 4.848], [0.0, 3.918, 6.234], [1.959, 3.918, 7.619], [1.959, 5.877, 9.004], [0.0, 5.877, 10.389], [3.918, 0.0, 0.693], [5.877, 0.0, 2.078], [5.877, 1.959, 3.463], [3.918, 1.959, 4.848], [3.918, 0.0, 6.234], [5.877, 0.0, 7.619], [5.877, 1.959, 9.004], [3.918, 1.959, 10.389], [3.918, 3.918, 0.693], [5.877, 3.918, 2.078], [5.877, 5.877, 3.463], [3.918, 5.877, 4.848], [3.918, 3.918, 6.234], [5.877, 3.918, 7.619], [5.877, 5.877, 9.004], [3.918, 5.877, 10.389]]}, "structure_after_relaxing": {"cell_A": [[7.836, 0.0, 0.0], [0.0, 7.836, 0.0], [0.0, 0.0, 11.053]], "symbols": ["Ge", "Si", "Ge", "Ge", "Ge", "Ge", "Si", "Ge", "Si", "Si", "Si", "Ge", "Si", "Ge", "Ge", "Ge", "Ge", "Si", "Si", "Si", "Ge", "Ge", "Ge", "Si", "Si", "Si", "Ge", "Si", "Si", "Ge", "Si", "Si"], "positions_A": [[0.0, -0.0, 0.748], [1.976, -0.028, 2.099], [1.989, 1.974, 3.428], [-0.031, 1.99, 4.814], [-0.0, 0.0, 6.221], [1.977, 0.031, 7.628], [1.989, 1.977, 9.006], [0.031, 1.989, 10.385], [0.0, 3.918, 0.743], [1.973, 3.946, 2.046], [1.99, 5.862, 3.428], [0.031, 5.846, 4.814], [-0.0, 3.918, 6.218], [1.974, 3.888, 7.569], [1.989, 5.86, 9.006], [-0.031, 5.847, 10.385], [3.918, 0.0, 0.689], [5.86, 0.028, 2.099], [5.847, 1.974, 3.428], [3.946, 1.989, 4.813], [3.918, -0.0, 6.162], [5.859, -0.031, 7.628], [5.848, 1.976, 9.006], [3.89, 1.989, 10.383], [3.918, 3.918, 0.689], [5.863, 3.89, 2.046], [5.847, 5.862, 3.428], [3.89, 5.847, 4.813], [3.918, 3.918, 6.164], [5.862, 3.948, 7.569], [5.847, 5.859, 9.006], [3.946, 5.847, 10.383]]}}, "second_layer": {"material": "Si0.1875Ge0.8125", "cell": "one special quasirandom structure of 32 atoms", "unstrained_a_by_Vegards_law_A": 5.609, "mean_strain_in_plane_percent": -1.21, "strain_along_growth_axis_percent": 0.76, "mean_tensile_stress_in_plane_GPa": -1.8, "mean_bond_lengths_A": {"Ge–Ge": 2.43, "Si–Ge": 2.392, "Si–Si": 2.352}, "band_gap_eV": {"HSE06": 0.895, "HSE06 with spin–orbit coupling": 0.812}, "HSE06_valleys_above_conduction_edge_eV": {"Δ": [0.0, 0.0, 0.17], "X": [0.12, 0.13, 0.26], "L": [0.12, 0.14, 0.14, 0.13], "Γ": [0.69]}, "splitting_of_top_two_valence_bands_from_its_parents_under_this_strain_eV": 0.088, "small_cells_own_highest_level_above_the_valence_edge_eV": -0.002, "structure_before_relaxing": {"cell_A": [[7.836, 0.0, 0.0], [0.0, 7.836, 0.0], [0.0, 0.0, 11.347]], "symbols": ["Ge", "Ge", "Si", "Ge", "Si", "Ge", "Ge", "Ge", "Ge", "Ge", "Ge", "Ge", "Si", "Ge", "Ge", "Ge", "Ge", "Si", "Ge", "Ge", "Ge", "Ge", "Ge", "Ge", "Ge", "Ge", "Si", "Ge", "Ge", "Si", "Ge", "Ge"], "positions_A": [[0.0, 0.0, 0.709], [1.959, 0.0, 2.128], [1.959, 1.959, 3.546], [0.0, 1.959, 4.964], [0.0, 0.0, 6.383], [1.959, 0.0, 7.801], [1.959, 1.959, 9.22], [0.0, 1.959, 10.638], [0.0, 3.918, 0.709], [1.959, 3.918, 2.128], [1.959, 5.877, 3.546], [0.0, 5.877, 4.964], [0.0, 3.918, 6.383], [1.959, 3.918, 7.801], [1.959, 5.877, 9.22], [0.0, 5.877, 10.638], [3.918, 0.0, 0.709], [5.877, 0.0, 2.128], [5.877, 1.959, 3.546], [3.918, 1.959, 4.964], [3.918, 0.0, 6.383], [5.877, 0.0, 7.801], [5.877, 1.959, 9.22], [3.918, 1.959, 10.638], [3.918, 3.918, 0.709], [5.877, 3.918, 2.128], [5.877, 5.877, 3.546], [3.918, 5.877, 4.964], [3.918, 3.918, 6.383], [5.877, 3.918, 7.801], [5.877, 5.877, 9.22], [3.918, 5.877, 10.638]]}, "structure_after_relaxing": {"cell_A": [[7.836, 0.0, 0.0], [0.0, 7.836, 0.0], [0.0, 0.0, 11.303]], "symbols": ["Ge", "Ge", "Si", "Ge", "Si", "Ge", "Ge", "Ge", "Ge", "Ge", "Ge", "Ge", "Si", "Ge", "Ge", "Ge", "Ge", "Si", "Ge", "Ge", "Ge", "Ge", "Ge", "Ge", "Ge", "Ge", "Si", "Ge", "Ge", "Si", "Ge", "Ge"], "positions_A": [[-0.031, -0.001, 0.736], [1.955, 0.026, 2.148], [1.949, 1.962, 3.551], [0.018, 1.96, 4.969], [-0.001, 0.001, 6.344], [1.93, -0.004, 7.742], [1.951, 1.955, 9.179], [-0.014, 1.957, 10.603], [-0.001, 3.917, 0.717], [1.955, 3.89, 2.148], [1.95, 5.873, 3.55], [-0.034, 5.878, 4.969], [-0.029, 3.919, 6.361], [1.932, 3.922, 7.744], [1.952, 5.881, 9.179], [-0.004, 5.878, 10.602], [3.95, -0.001, 0.737], [5.882, -0.025, 2.149], [5.886, 1.933, 3.524], [3.898, 1.961, 4.922], [3.917, 0.001, 6.345], [5.904, 0.005, 7.741], [5.885, 1.986, 9.148], [3.931, 1.957, 10.592], [3.919, 3.917, 0.718], [5.881, 3.945, 2.149], [5.887, 5.902, 3.525], [3.952, 5.878, 4.922], [3.948, 3.919, 6.361], [5.904, 3.915, 7.742], [5.886, 5.851, 9.148], [3.924, 5.878, 10.591]]}}, "superlattice_before_relaxing": {"cell_A": [[7.836, 0.0, 0.0], [0.0, 7.836, 0.0], [0.0, 0.0, 33.534]], "symbols": ["Ge", "Si", "Ge", "Ge", "Ge", "Ge", "Si", "Ge", "Si", "Si", "Si", "Ge", "Si", "Ge", "Ge", "Ge", "Ge", "Si", "Si", "Si", "Ge", "Ge", "Ge", "Si", "Si", "Si", "Ge", "Si", "Si", "Ge", "Si", "Si", "Ge", "Si", "Ge", "Ge", "Si", "Si", "Si", "Ge", "Ge", "Si", "Si", "Si", "Si", "Si", "Ge", "Si", "Ge", "Ge", "Si", "Ge", "Si", "Ge", "Ge", "Ge", "Ge", "Ge", "Ge", "Ge", "Si", "Ge", "Ge", "Ge", "Ge", "Si", "Ge", "Ge", "Ge", "Ge", "Ge", "Ge", "Ge", "Ge", "Si", "Ge", "Ge", "Si", "Ge", "Ge", "Ge", "Ge", "Si", "Ge", "Ge", "Ge", "Ge", "Ge", "Ge", "Si", "Ge", "Ge", "Ge", "Ge", "Si", "Ge"], "positions_A": [[0.0, 7.836, 0.748], [1.976, 7.808, 2.099], [1.989, 1.974, 3.428], [7.806, 1.99, 4.814], [7.836, 0.0, 6.221], [1.977, 0.031, 7.628], [1.989, 1.977, 9.006], [0.031, 1.989, 10.385], [0.0, 3.918, 0.743], [1.973, 3.946, 2.046], [1.99, 5.862, 3.428], [0.031, 5.846, 4.814], [0.0, 3.918, 6.218], [1.974, 3.888, 7.569], [1.989, 5.86, 9.006], [7.805, 5.847, 10.385], [3.918, 0.0, 0.689], [5.86, 0.028, 2.099], [5.847, 1.974, 3.428], [3.946, 1.989, 4.813], [3.918, 0.0, 6.162], [5.859, 7.806, 7.628], [5.848, 1.976, 9.006], [3.89, 1.989, 10.383], [3.918, 3.918, 0.689], [5.863, 3.89, 2.046], [5.847, 5.862, 3.428], [3.89, 5.847, 4.813], [3.918, 3.918, 6.164], [5.862, 3.948, 7.569], [5.847, 5.859, 9.006], [3.946, 5.847, 10.383], [0.0, 7.836, 11.801], [1.976, 7.808, 13.152], [1.989, 1.974, 14.48], [7.806, 1.99, 15.867], [0.0, 3.918, 11.795], [1.973, 3.946, 13.099], [1.99, 5.862, 14.481], [0.031, 5.846, 15.867], [3.918, 0.0, 11.742], [5.86, 0.028, 13.152], [5.847, 1.974, 14.481], [3.946, 1.989, 15.866], [3.918, 3.918, 11.742], [5.863, 3.89, 13.099], [5.847, 5.862, 14.48], [3.89, 5.847, 15.866], [7.805, 7.835, 17.315], [1.955, 0.026, 18.727], [1.949, 1.962, 20.13], [0.018, 1.96, 21.548], [7.835, 0.001, 22.923], [1.93, 7.832, 24.321], [1.951, 1.955, 25.758], [7.823, 1.957, 27.182], [7.835, 3.917, 17.296], [1.955, 3.89, 18.727], [1.95, 5.873, 20.129], [7.802, 5.878, 21.548], [7.808, 3.919, 22.94], [1.932, 3.922, 24.323], [1.952, 5.881, 25.758], [7.832, 5.878, 27.181], [3.95, 7.835, 17.316], [5.882, 7.811, 18.728], [5.886, 1.933, 20.103], [3.898, 1.961, 21.501], [3.917, 0.001, 22.924], [5.904, 0.005, 24.32], [5.885, 1.986, 25.727], [3.931, 1.957, 27.171], [3.919, 3.917, 17.297], [5.881, 3.945, 18.728], [5.887, 5.902, 20.104], [3.952, 5.878, 21.501], [3.948, 3.919, 22.941], [5.904, 3.915, 24.321], [5.886, 5.851, 25.727], [3.924, 5.878, 27.171], [7.805, 7.835, 28.619], [1.955, 0.026, 30.031], [1.949, 1.962, 31.434], [0.018, 1.96, 32.851], [7.835, 3.917, 28.6], [1.955, 3.89, 30.03], [1.95, 5.873, 31.433], [7.802, 5.878, 32.851], [3.95, 7.835, 28.62], [5.882, 7.811, 30.032], [5.886, 1.933, 31.406], [3.898, 1.961, 32.805], [3.919, 3.917, 28.6], [5.881, 3.945, 30.031], [5.887, 5.902, 31.408], [3.952, 5.878, 32.804]]}, "superlattice_after_relaxing": {"cell_A": [[7.836, 0.0, 0.0], [0.0, 7.836, 0.0], [0.0, 0.0, 33.534]], "symbols": ["Ge", "Si", "Ge", "Ge", "Ge", "Ge", "Si", "Ge", "Si", "Si", "Si", "Ge", "Si", "Ge", "Ge", "Ge", "Ge", "Si", "Si", "Si", "Ge", "Ge", "Ge", "Si", "Si", "Si", "Ge", "Si", "Si", "Ge", "Si", "Si", "Ge", "Si", "Ge", "Ge", "Si", "Si", "Si", "Ge", "Ge", "Si", "Si", "Si", "Si", "Si", "Ge", "Si", "Ge", "Ge", "Si", "Ge", "Si", "Ge", "Ge", "Ge", "Ge", "Ge", "Ge", "Ge", "Si", "Ge", "Ge", "Ge", "Ge", "Si", "Ge", "Ge", "Ge", "Ge", "Ge", "Ge", "Ge", "Ge", "Si", "Ge", "Ge", "Si", "Ge", "Ge", "Ge", "Ge", "Si", "Ge", "Ge", "Ge", "Ge", "Ge", "Ge", "Si", "Ge", "Ge", "Ge", "Ge", "Si", "Ge"], "positions_A": [[0.0, 7.837, 0.74], [1.967, 7.808, 2.105], [1.984, 1.979, 3.423], [7.806, 1.992, 4.819], [7.837, -0.0, 6.224], [1.978, 0.031, 7.634], [1.99, 1.979, 9.013], [0.032, 1.993, 10.396], [-0.005, 3.919, 0.71], [1.966, 3.947, 2.029], [1.985, 5.857, 3.425], [0.032, 5.844, 4.819], [0.0, 3.918, 6.223], [1.975, 3.887, 7.572], [1.988, 5.858, 9.013], [7.806, 5.842, 10.396], [3.918, 0.001, 0.724], [5.87, 0.029, 2.106], [5.852, 1.977, 3.428], [3.945, 1.991, 4.807], [3.917, -0.0, 6.16], [5.858, 7.805, 7.634], [5.848, 1.978, 9.014], [3.89, 1.993, 10.391], [3.924, 3.919, 0.696], [5.87, 3.889, 2.039], [5.853, 5.86, 3.427], [3.89, 5.845, 4.807], [3.918, 3.918, 6.163], [5.861, 3.949, 7.572], [5.846, 5.856, 9.014], [3.945, 5.843, 10.391], [0.0, 7.836, 11.806], [1.98, 7.808, 13.15], [1.995, 1.958, 14.497], [7.801, 1.955, 15.865], [0.002, 3.918, 11.818], [1.977, 3.945, 13.127], [1.996, 5.877, 14.496], [0.028, 5.879, 15.865], [3.918, -0.0, 11.739], [5.856, 0.027, 13.149], [5.84, 1.964, 14.488], [3.95, 1.957, 15.888], [3.916, 3.918, 11.758], [5.859, 3.89, 13.117], [5.841, 5.871, 14.489], [3.893, 5.878, 15.887], [7.811, 7.835, 17.308], [1.96, 0.033, 18.718], [1.953, 1.964, 20.124], [0.014, 1.961, 21.532], [7.835, 0.001, 22.91], [1.928, 7.833, 24.313], [1.949, 1.953, 25.755], [7.823, 1.956, 27.186], [7.835, 3.917, 17.287], [1.96, 3.884, 18.711], [1.952, 5.871, 20.113], [7.801, 5.877, 21.532], [7.806, 3.918, 22.928], [1.93, 3.922, 24.316], [1.949, 5.883, 25.754], [7.831, 5.879, 27.185], [3.943, 7.835, 17.281], [5.875, 7.804, 18.705], [5.882, 1.932, 20.079], [3.902, 1.961, 21.492], [3.918, 0.001, 22.916], [5.907, 0.004, 24.312], [5.888, 1.986, 25.722], [3.933, 1.956, 27.165], [3.918, 3.917, 17.262], [5.875, 3.952, 18.71], [5.882, 5.904, 20.092], [3.95, 5.877, 21.492], [3.95, 3.918, 22.935], [5.906, 3.915, 24.315], [5.889, 5.851, 25.723], [3.925, 5.879, 27.165], [7.802, 7.835, 28.63], [1.961, 0.024, 30.034], [1.959, 1.962, 31.433], [0.029, 1.978, 32.842], [7.836, 3.918, 28.607], [1.961, 3.893, 30.033], [1.958, 5.874, 31.444], [7.799, 5.86, 32.842], [3.953, 7.835, 28.618], [5.876, 7.813, 30.045], [5.878, 1.938, 31.423], [3.89, 1.979, 32.833], [3.919, 3.918, 28.595], [5.876, 3.943, 30.034], [5.878, 5.898, 31.414], [3.956, 5.859, 32.834]]}, "run_times": ["r²SCAN+rVV10 relaxation of a strained layer in VASP, 2 runs (32 atoms): 937 to 4,463 s each on 16 vCPUs (AMD EPYC).", "r²SCAN and HSE06 levels of a strained layer in VASP, 2 runs (32 atoms): 923 to 2,096 s each on 16 vCPUs (AMD EPYC).", "r²SCAN levels of a strained layer, without and with spin–orbit coupling, in VASP, 2 runs (32 atoms): 582 to 814 s each on 16 vCPUs (AMD EPYC).", "r²SCAN relaxation of the superlattice in VASP (96 atoms): 1,696 s on 60 vCPUs (AMD EPYC)."]}